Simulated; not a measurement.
{"formula": "Li7Fe5O12", "space_group": "C2", "property": "orbital make-up of the electronic states", "method": {"name": "r²SCAN+U (U = 2.5 eV on Fe), with Löwdin's projections of the states", "program": "our DFT code", "known_error": "In our tests on eleven compounds of Cr to Ni, VASP's U, which acts on other orbitals than our DFT code's, gave the d states 1 to 9 points more of the valence edge, in one made the lowest empty state another band's, and moved the d states' centre up by up to 0.4 eV and the anion's p down by up to 0.6 in the five where those were compared, while another choice of orbitals often changes a share by 10 to 60% of itself."}, "notes": ["Our DFT code projects the states on free atoms' orbitals, made orthogonal by Löwdin's method, and our own script averages over energy, so counts and shares are approximate.", "A shell's centre is the mean energy of the middle 80% of its filled states, over all its element's atoms, and its marks are the means around their 10% and 90% points. Its count includes its share of the bonds, so a formally empty shell has one too.", "What a shell has below the lowest energy that is counted, as in the 2s bands of N, O and F, is left out, so its count can be short.", "Energies are from the valence-band top, and states are counted down to −12 eV. A shell may have gaps between its marks, so its centre is a mean and needn't be a level. Weight in a distant band can pull a mark far out, and the centre too.", "The U lowers the filled states of the shell that it acts on and raises the empty ones, so these figures depend on its size.", "The shares of the highest filled and the lowest empty state are means over any states that are degenerate with them. Those within 0.3 eV can differ, since a flatter band nearby can outweigh that state.", "The rest of the states lies in shells that aren't named, such as most elements' outer s, or in no orbital, as between the atoms. Most metals' empty p shells aren't projected on, so their neighbours' counts and shares take in part of that weight.", "The remaining notes are on the crystal's structure and ground state.", "In our tests on oxides, the gap in r²SCAN with a U missed measured ones by 0.5 eV on average, and was about as often too wide as too narrow.", "r²SCAN+U can choose the wrong magnetic order, or give one to a crystal that really has none."], "caution": "The crystal's structure or ground state is in some doubt; see the notes after the results.", "values": {"filled_shells": {"Fe 3d": {"electrons_per_atom": 5.7, "centre_eV": -5.73, "lower_mark_eV": -7.1, "upper_mark_eV": -2.0}, "O 2p": {"electrons_per_atom": 5.2, "centre_eV": -2.69, "lower_mark_eV": -5.5, "upper_mark_eV": -0.8}}, "shares_within_0.3_eV_of_the_valence_band_top_percent": {"O 2p": 79, "Fe 3d": 19, "the rest": 3}, "shares_within_0.3_eV_of_the_conduction_band_bottom_percent": {"O 2p": 63, "Fe 3d": 32, "the rest": 5}, "shares_of_the_highest_filled_state_percent": {"O 2p": 80, "Fe 3d": 18, "the rest": 2}, "shares_of_the_lowest_empty_state_percent": {"O 2p": 63, "Fe 3d": 32, "the rest": 5}}, "structure": {"cell": {"a": 5.165, "b": 8.584, "c": 9.481, "beta": 98.09}, "sites": [["Li", "2a", 0, 0, 0], ["Li", "2a", 0, 0.3263, 0], ["Li", "2b", 0, 0.4939, 0.5], ["Li", "4c", 0.2405, 0.6594, 0.7512], ["Li", "4c", 0.2408, 0.8339, 0.2411], ["Fe", "2a", 0, 0.6708, 0], ["Fe", "2b", 0, 0.1661, 0.5], ["Fe", "2b", 0, 0.822, 0.5], ["Fe", "4c", 0.2449, 0.4923, 0.2441], ["O", "4c", 0.0961, 0.9946, 0.3685], ["O", "4c", 0.098, 0.5113, 0.8764], ["O", "4c", 0.121, 0.8262, 0.8806], ["O", "4c", 0.1414, 0.3273, 0.3776], ["O", "4c", 0.1443, 0.6601, 0.3817], ["O", "4c", 0.1716, 0.1619, 0.8881]], "relaxed_in": "r²SCAN+U (U = 2.5 eV on Fe)", "starting_structure": "a calculated one from the Materials Project"}, "ground_state": {"method": "r²SCAN+U", "program": "our DFT code", "energy_above_hull_meV_per_atom": 16, "magnetic_order": "antiferromagnetic", "kind_of_order_is_decided_in_this_method": false}, "notes_on_the_results": {"notes": ["The remaining notes are on the crystal's structure and ground state.", "The magnetic order is undecided, since the lowest states are too close to rank with confidence."]}, "run_times": {"this_property": ["Our DFT code, r²SCAN+U single point with density of states (48 atoms, 72 k-points, 462-point k-mesh for the density of states, spin-polarised): 12 min on 16 vCPUs (Intel Xeon)."]}}